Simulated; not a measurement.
{"material": "amorphous Si₀.₆Ga₀.₄O₁.₈ on 4H-SiC", "family": "amorphous insulators on GaN and silicon carbide", "design": {"channel": "4H-SiC", "host": "Si", "guest": "Ga", "share": 0.4, "nitrogen": 0}, "what": "one periodic stack of amorphous Si₀.₆Ga₀.₄O₁.₈ and 4H-SiC(0001), with two interfaces", "formula": "Ga16C120H24O84Si144", "method": "Quenched from the melt with the learned potential PET-MAD, and partly relaxed in r²SCAN with the channel's inner planes held. The barriers use this stack's line-up, HSE06 edges for the channel, and dielectric-dependent PBE0 edges for the vibrating glass. The channel is two mirrored halves, whose backs are capped with hydrogen and face each other across a gap.", "check_against_measurements": {"summary": "Barriers for holes were compared with 18 photoemission values from three groups, mostly of simple oxides on GaN. A change of insulator within one group's values was 0.63 eV off, against 1.03 eV for predicting no change, but among the metal oxides alone it was hardly better than predicting no change. Barriers for electrons failed the same check (1.6 eV off, no better than no change), and oxynitrides, the interface's own dipole and the other properties are unchecked.", "properties": {"barrier for holes": {"bar": "missed, with an error in a change of 0.63 eV, where 0.5 was allowed and predicting no change gives 1.03", "least_change_taken_as_resolved": "0.65 eV"}}, "failed": {"barrier for electrons": "an error in a change of 1.63 eV, against a bar of 0.50 and 1.60 for predicting no change"}}, "known_limit": "Against 12 measured cases on GaN and SiC, ten of this method's conduction edges were within about 0.8 eV, as often high as low. MgO's was about 3 eV too low, and that of an oxide of Al and Ti 1.5 eV too high. So a change in the barrier for electrons between insulators was no better than predicting none.", "caveats": ["By our own rule, a cell is partly crystallised if its cations' strongest Bragg peak is over half a perfect crystal's. Glassy ones have 0.15 to 0.4 of it, and some lie between.", "The hybrid's gaps of these glasses can miss those of real films by about 2 eV either way. Silica's is 9.9 eV against a measured 8.9 (Afanas'ev and Stesmans, 2000), and MgO's barriers on GaN are 2.3 eV for holes and 0.1 for electrons, against a measured 1.2 and 2.8 (Supardan and colleagues, 2019)."], "against_photoemission": "This very pair wasn't compared. In the check's SiO₂ on 4H-SiC, the insulator's conduction edge over the channel's valence edge is 0.13 eV above one group's measured value, and the barrier for holes is 0.88 eV above one group's measured value. This design may miss by another amount.", "quench_ps": 13.8, "partly_crystallised": false, "strongest_bragg_peak_of_the_cations": 0.197, "barriers_ev": {"electrons": 0.889, "holes": 3.288}, "r2scan_gap_at_one_k_point_ev": 2.483, "largest_force_left_ev_angstrom": 0.09, "structure_from_learned_potential": {"lattice_angstrom": [[9.228, 5.328, 0.0], [-9.228, 5.328, 0.0], [0.0, 0.0, 47.041]], "sites_fractional": [["Si", 0.9993, 0.5025, 0.5844], ["Si", 0.1639, 0.8311, 0.5839], ["Si", 0.9949, 0.0016, 0.5815], ["Si", 0.1615, 0.3326, 0.585], ["Si", 0.3323, 0.6679, 0.5833], ["Si", 0.3285, 0.1655, 0.582], ["Si", 0.4965, 0.5, 0.5816], ["Si", 0.6658, 0.838, 0.5821], ["Si", 0.4958, 0.0021, 0.5837], ["Si", 0.6607, 0.3368, 0.5829], ["Si", 0.833, 0.6699, 0.5835], ["Si", 0.8292, 0.1685, 0.5805], ["C", 0.1654, 0.6666, 0.5696], ["C", 0.3293, 0.9985, 0.5696], ["C", 0.1625, 0.1681, 0.5696], ["C", 0.329, 0.4989, 0.5702], ["C", 0.4985, 0.8357, 0.5698], ["C", 0.4959, 0.3336, 0.5684], ["C", 0.6654, 0.6693, 0.5699], ["C", 0.8299, 0.0013, 0.5674], ["C", 0.662, 0.1699, 0.5697], ["C", 0.8314, 0.5019, 0.5703], ["C", 0.9986, 0.835, 0.5699], ["C", 0.9984, 0.3358, 0.5699], ["Si", 0.1664, 0.6666, 0.5296], ["Si", 0.3325, 0.9992, 0.5294], ["Si", 0.1659, 0.1673, 0.5293], ["Si", 0.3319, 0.4993, 0.5296], ["Si", 0.4996, 0.8339, 0.5294], ["Si", 0.4994, 0.3332, 0.5288], ["Si", 0.6668, 0.6673, 0.5293], ["Si", 0.8327, 1.0, 0.5283], ["Si", 0.6654, 0.1673, 0.5293], ["Si", 0.8332, 0.5004, 0.5297], ["Si", 0.9999, 0.8334, 0.5294], ["Si", 0.0004, 0.3343, 0.5295], ["C", 0.1667, 0.5, 0.5158], ["C", 0.3333, 0.8333, 0.5158], ["C", 0.1667, 1.0, 0.5158], ["C", 0.3333, 0.3333, 0.5158], ["C", 0.5, 0.6667, 0.5158], ["C", 0.5, 0.1667, 0.5158], ["C", 0.6667, 0.5, 0.5158], ["C", 0.8333, 0.8333, 0.5158], ["C", 0.6667, 1.0, 0.5158], ["C", 0.8333, 0.3333, 0.5158], ["C", 0.0, 0.6667, 0.5158], ["C", 0.0, 0.1667, 0.5158], ["Si", 0.1667, 0.5, 0.4755], ["Si", 0.3333, 0.8333, 0.4755], ["Si", 0.1667, 1.0, 0.4755], ["Si", 0.3333, 0.3333, 0.4755], ["Si", 0.5, 0.6667, 0.4755], ["Si", 0.5, 0.1667, 0.4755], ["Si", 0.6667, 0.5, 0.4755], ["Si", 0.8333, 0.8333, 0.4755], ["Si", 0.6667, 1.0, 0.4755], ["Si", 0.8333, 0.3333, 0.4755], ["Si", 0.0, 0.6667, 0.4755], ["Si", 0.0, 0.1667, 0.4755], ["C", 0.1667, 0.6667, 0.4621], ["C", 0.3333, 0.0, 0.4621], ["C", 0.1667, 0.1667, 0.4621], ["C", 0.3333, 0.5, 0.4621], ["C", 0.5, 0.8333, 0.4621], ["C", 0.5, 0.3333, 0.4621], ["C", 0.6667, 0.6667, 0.4621], ["C", 0.8333, 0.0, 0.4621], ["C", 0.6667, 0.1667, 0.4621], ["C", 0.8333, 0.5, 0.4621], ["C", 0.0, 0.8333, 0.4621], ["C", 0.0, 0.3333, 0.4621], ["Si", 0.1667, 0.6667, 0.422], ["Si", 0.3333, 0.0, 0.422], ["Si", 0.1667, 0.1667, 0.422], ["Si", 0.3333, 0.5, 0.422], ["Si", 0.5, 0.8333, 0.422], ["Si", 0.5, 0.3333, 0.422], ["Si", 0.6667, 0.6667, 0.422], ["Si", 0.8333, 0.0, 0.422], ["Si", 0.6667, 0.1667, 0.422], ["Si", 0.8333, 0.5, 0.422], ["Si", 0.0, 0.8333, 0.422], ["Si", 0.0, 0.3333, 0.422], ["C", 1.0, 0.5, 0.4087], ["C", 0.1667, 0.8333, 0.4087], ["C", 0.0, 0.0, 0.4087], ["C", 0.1667, 0.3333, 0.4087], ["C", 0.3333, 0.6667, 0.4087], ["C", 0.3333, 0.1667, 0.4087], ["C", 0.5, 0.5, 0.4087], ["C", 0.6667, 0.8333, 0.4087], ["C", 0.5, 1.0, 0.4087], ["C", 0.6667, 0.3333, 0.4087], ["C", 0.8333, 0.6667, 0.4087], ["C", 0.8333, 0.1667, 0.4087], ["Si", 1.0, 0.5, 0.3685], ["Si", 0.1667, 0.8333, 0.3685], ["Si", 0.0, 0.0, 0.3685], ["Si", 0.1667, 0.3333, 0.3685], ["Si", 0.3333, 0.6667, 0.3685], ["Si", 0.3333, 0.1667, 0.3685], ["Si", 0.5, 0.5, 0.3685], ["Si", 0.6667, 0.8333, 0.3685], ["Si", 0.5, 1.0, 0.3685], ["Si", 0.6667, 0.3333, 0.3685], ["Si", 0.8333, 0.6667, 0.3685], ["Si", 0.8333, 0.1667, 0.3685], ["C", 0.1667, 0.6667, 0.3551], ["C", 0.3333, 0.0, 0.3551], ["C", 0.1667, 0.1667, 0.3551], ["C", 0.3333, 0.5, 0.3551], ["C", 0.5, 0.8333, 0.3551], ["C", 0.5, 0.3333, 0.3551], ["C", 0.6667, 0.6667, 0.3551], ["C", 0.8333, 0.0, 0.3551], ["C", 0.6667, 0.1667, 0.3551], ["C", 0.8333, 0.5, 0.3551], ["C", 0.0, 0.8333, 0.3551], ["C", 0.0, 0.3333, 0.3551], ["H", 0.1667, 0.6667, 0.3323], ["H", 0.3333, 0.0, 0.3323], ["H", 0.1667, 0.1667, 0.3323], ["H", 0.3333, 0.5, 0.3323], ["H", 0.5, 0.8333, 0.3323], ["H", 0.5, 0.3333, 0.3323], ["H", 0.6667, 0.6667, 0.3323], ["H", 0.8333, 0.0, 0.3323], ["H", 0.6667, 0.1667, 0.3323], ["H", 0.8333, 0.5, 0.3323], ["H", 0.0, 0.8333, 0.3323], ["H", 0.0, 0.3333, 0.3323], ["Si", 0.0037, 0.5038, 0.9998], ["Si", 0.1682, 0.8455, 0.9982], ["Si", 0.003, 0.0062, 0.0017], ["Si", 0.1729, 0.3384, 0.9987], ["Si", 0.3427, 0.6753, 0.9986], ["Si", 0.336, 0.1723, 0.0013], ["Si", 0.5083, 0.5097, 0.0002], ["Si", 0.6721, 0.8365, 0.0026], ["Si", 0.4984, 0.0001, 0.9997], ["Si", 0.6724, 0.3371, 0.9992], ["Si", 0.8348, 0.6708, 0.0007], ["Si", 0.837, 0.1735, 0.9998], ["C", 0.1715, 0.6751, 0.0103], ["C", 0.335, 0.0041, 0.0136], ["C", 0.1702, 0.1728, 0.0144], ["C", 0.3381, 0.5062, 0.0123], ["C", 0.5042, 0.8381, 0.0139], ["C", 0.5054, 0.339, 0.012], ["C", 0.671, 0.6702, 0.0157], ["C", 0.8369, 0.0073, 0.0134], ["C", 0.6668, 0.1682, 0.0127], ["C", 0.8368, 0.5038, 0.0133], ["C", 0.0015, 0.8369, 0.0135], ["C", 0.0054, 0.3382, 0.0132], ["Si", 0.1675, 0.6685, 0.0525], ["Si", 0.3332, 0.0002, 0.0535], ["Si", 0.1672, 0.168, 0.0539], ["Si", 0.334, 0.5013, 0.053], ["Si", 0.5003, 0.8339, 0.0537], ["Si", 0.5013, 0.3344, 0.0532], ["Si", 0.6672, 0.6668, 0.0545], ["Si", 0.8341, 0.0018, 0.0538], ["Si", 0.6664, 0.1667, 0.0532], ["Si", 0.8337, 0.5004, 0.0534], ["Si", 0.0005, 0.8337, 0.0536], ["Si", 0.0011, 0.334, 0.0533], ["C", 0.1667, 0.5, 0.0668], ["C", 0.3333, 0.8333, 0.0668], ["C", 0.1667, 1.0, 0.0668], ["C", 0.3333, 0.3333, 0.0668], ["C", 0.5, 0.6667, 0.0668], ["C", 0.5, 0.1667, 0.0668], ["C", 0.6667, 0.5, 0.0668], ["C", 0.8333, 0.8333, 0.0668], ["C", 0.6667, 1.0, 0.0668], ["C", 0.8333, 0.3333, 0.0668], ["C", 0.0, 0.6667, 0.0668], ["C", 0.0, 0.1667, 0.0668], ["Si", 0.1667, 0.5, 0.107], ["Si", 0.3333, 0.8333, 0.107], ["Si", 0.1667, 1.0, 0.107], ["Si", 0.3333, 0.3333, 0.107], ["Si", 0.5, 0.6667, 0.107], ["Si", 0.5, 0.1667, 0.107], ["Si", 0.6667, 0.5, 0.107], ["Si", 0.8333, 0.8333, 0.107], ["Si", 0.6667, 1.0, 0.107], ["Si", 0.8333, 0.3333, 0.107], ["Si", 0.0, 0.6667, 0.107], ["Si", 0.0, 0.1667, 0.107], ["C", 0.1667, 0.6667, 0.1205], ["C", 0.3333, 0.0, 0.1205], ["C", 0.1667, 0.1667, 0.1205], ["C", 0.3333, 0.5, 0.1205], ["C", 0.5, 0.8333, 0.1205], ["C", 0.5, 0.3333, 0.1205], ["C", 0.6667, 0.6667, 0.1205], ["C", 0.8333, 0.0, 0.1205], ["C", 0.6667, 0.1667, 0.1205], ["C", 0.8333, 0.5, 0.1205], ["C", 0.0, 0.8333, 0.1205], ["C", 0.0, 0.3333, 0.1205], ["Si", 0.1667, 0.6667, 0.1606], ["Si", 0.3333, 0.0, 0.1606], ["Si", 0.1667, 0.1667, 0.1606], ["Si", 0.3333, 0.5, 0.1606], ["Si", 0.5, 0.8333, 0.1606], ["Si", 0.5, 0.3333, 0.1606], ["Si", 0.6667, 0.6667, 0.1606], ["Si", 0.8333, 0.0, 0.1606], ["Si", 0.6667, 0.1667, 0.1606], ["Si", 0.8333, 0.5, 0.1606], ["Si", 0.0, 0.8333, 0.1606], ["Si", 0.0, 0.3333, 0.1606], ["C", 1.0, 0.5, 0.1738], ["C", 0.1667, 0.8333, 0.1738], ["C", 0.0, 0.0, 0.1738], ["C", 0.1667, 0.3333, 0.1738], ["C", 0.3333, 0.6667, 0.1738], ["C", 0.3333, 0.1667, 0.1738], ["C", 0.5, 0.5, 0.1738], ["C", 0.6667, 0.8333, 0.1738], ["C", 0.5, 1.0, 0.1738], ["C", 0.6667, 0.3333, 0.1738], ["C", 0.8333, 0.6667, 0.1738], ["C", 0.8333, 0.1667, 0.1738], ["Si", 1.0, 0.5, 0.2141], ["Si", 0.1667, 0.8333, 0.2141], ["Si", 0.0, 0.0, 0.2141], ["Si", 0.1667, 0.3333, 0.2141], ["Si", 0.3333, 0.6667, 0.2141], ["Si", 0.3333, 0.1667, 0.2141], ["Si", 0.5, 0.5, 0.2141], ["Si", 0.6667, 0.8333, 0.2141], ["Si", 0.5, 1.0, 0.2141], ["Si", 0.6667, 0.3333, 0.2141], ["Si", 0.8333, 0.6667, 0.2141], ["Si", 0.8333, 0.1667, 0.2141], ["C", 0.1667, 0.6667, 0.2275], ["C", 0.3333, 0.0, 0.2275], ["C", 0.1667, 0.1667, 0.2275], ["C", 0.3333, 0.5, 0.2275], ["C", 0.5, 0.8333, 0.2275], ["C", 0.5, 0.3333, 0.2275], ["C", 0.6667, 0.6667, 0.2275], ["C", 0.8333, 0.0, 0.2275], ["C", 0.6667, 0.1667, 0.2275], ["C", 0.8333, 0.5, 0.2275], ["C", 0.0, 0.8333, 0.2275], ["C", 0.0, 0.3333, 0.2275], ["H", 0.1667, 0.6667, 0.2502], ["H", 0.3333, 0.0, 0.2502], ["H", 0.1667, 0.1667, 0.2502], ["H", 0.3333, 0.5, 0.2502], ["H", 0.5, 0.8333, 0.2502], ["H", 0.5, 0.3333, 0.2502], ["H", 0.6667, 0.6667, 0.2502], ["H", 0.8333, 0.0, 0.2502], ["H", 0.6667, 0.1667, 0.2502], ["H", 0.8333, 0.5, 0.2502], ["H", 0.0, 0.8333, 0.2502], ["H", 0.0, 0.3333, 0.2502], ["O", 0.8225, 0.1494, 0.615], ["O", 0.9138, 0.0699, 0.72], ["O", 0.5025, 0.7368, 0.8327], ["Si", 0.829, 0.6794, 0.6526], ["O", 0.6839, 0.7201, 0.9197], ["O", 0.1042, 0.3046, 0.9025], ["Si", 0.5562, 0.4083, 0.6362], ["Ga", 0.7327, 0.337, 0.8871], ["O", 0.5805, 0.3247, 0.7069], ["Si", 0.8274, 0.0113, 0.6287], ["Si", 0.3456, 0.4097, 0.7458], ["O", 0.8178, 0.6733, 0.9658], ["Ga", 0.2454, 0.3256, 0.93], ["Ga", 0.5205, 0.4433, 0.6926], ["O", 0.3683, 0.6986, 0.964], ["O", 0.1584, 0.8967, 0.7658], ["O", 0.6639, 0.4448, 0.9005], ["Ga", 0.7463, 0.2169, 0.8341], ["Si", 0.554, 0.0441, 0.7528], ["Si", 0.2542, 0.3727, 0.8048], ["O", 0.3323, 0.1736, 0.6158], ["O", 0.1602, 0.6451, 0.7711], ["O", 0.6513, 0.0234, 0.8313], ["Ga", 0.0861, 0.0676, 0.736], ["O", 0.1332, 0.4059, 0.7915], ["Si", 0.2958, 0.7253, 0.8864], ["O", 0.3148, 0.7955, 0.9182], ["O", 0.2221, 0.6419, 0.6693], ["O", 0.6853, 0.8615, 0.6175], ["O", 0.174, 0.1092, 0.922], ["O", 0.399, 0.8947, 0.7576], ["Si", 0.1207, 0.4822, 0.7626], ["O", 0.4139, 0.5594, 0.678], ["Ga", 0.7803, 0.9289, 0.7521], ["O", 0.559, 0.5665, 0.8662], ["O", 0.8366, 0.6748, 0.6185], ["O", 0.3593, 0.6159, 0.8808], ["O", 0.6858, 0.0187, 0.7627], ["O", 0.1809, 0.3419, 0.9644], ["O", 0.3751, 0.4252, 0.7797], ["O", 0.3091, 0.0749, 0.8389], ["O", 0.4948, 0.0077, 0.618], ["O", 0.324, 0.9757, 0.663], ["O", 0.6978, 0.3378, 0.9643], ["O", 0.2534, 0.5019, 0.7384], ["Si", 0.6332, 0.3257, 0.7892], ["Si", 0.2264, 0.7977, 0.7533], ["Ga", 0.0322, 0.1028, 0.8955], ["O", 0.4847, 0.4929, 0.7269], ["O", 0.863, 0.0014, 0.9127], ["O", 0.9691, 0.6768, 0.6678], ["Si", 0.0176, 0.8704, 0.7844], ["O", 0.071, 0.0739, 0.8606], ["Ga", 0.412, 0.6948, 0.653], ["O", 0.1667, 0.8834, 0.9633], ["O", 0.0023, 0.5075, 0.6189], ["O", 0.3171, 0.4591, 0.8341], ["O", 0.043, 0.9225, 0.71], ["O", 0.1217, 0.6117, 0.8833], ["O", 0.555, 0.1756, 0.7709], ["O", 0.5045, 0.4991, 0.6166], ["Ga", 0.0066, 0.7301, 0.7074], ["Si", 0.5168, 0.4388, 0.8896], ["O", 0.3344, 0.6701, 0.6177], ["O", 0.7004, 0.7356, 0.7529], ["Si", 0.8438, 0.3413, 0.9517], ["O", 0.0192, 0.0143, 0.9671], ["O", 0.5967, 0.2098, 0.8597], ["O", 0.5366, 0.5372, 0.9658], ["O", 0.8208, 0.8117, 0.6664], ["Ga", 0.2437, 0.5262, 0.696], ["O", 0.519, 0.8804, 0.6638], ["Si", 0.5546, 0.8856, 0.8508], ["O", 0.7738, 0.3355, 0.805], ["Si", 0.4603, 0.2215, 0.8451], ["O", 0.5694, 0.0806, 0.7193], ["O", 0.3178, 0.1633, 0.9666], ["O", 0.8417, 0.6207, 0.7271], ["Si", 0.6383, 0.2196, 0.6975], ["O", 0.8111, 0.2992, 0.6981], ["O", 0.4205, 0.4347, 0.916], ["Ga", 0.0799, 0.2521, 0.6534], ["O", 0.682, 0.8221, 0.9686], ["O", 0.4731, 0.9772, 0.965], ["O", 0.5846, 0.8989, 0.9261], ["O", 0.1847, 0.2027, 0.8116], ["O", 0.6441, 0.3488, 0.6179], ["Si", 0.7682, 0.6279, 0.7566], ["O", 0.9772, 0.3739, 0.7462], ["Si", 0.1666, 0.0324, 0.9528], ["Si", 0.4359, 0.5938, 0.8525], ["O", 0.8726, 0.326, 0.8644], ["O", 0.1729, 0.7465, 0.7211], ["O", 0.8398, 0.1966, 0.965], ["O", 0.1356, 0.1229, 0.6679], ["O", 0.4019, 0.8636, 0.8655], ["O", 0.0548, 0.9188, 0.8167], ["O", 0.4337, 0.3163, 0.6603], ["O", 0.8816, 0.0832, 0.6605], ["Si", 0.7002, 0.8751, 0.9081], ["O", 0.6574, 0.8762, 0.8754], ["O", 0.5965, 0.1584, 0.6652], ["O", 0.9847, 0.4846, 0.965], ["O", 0.8914, 0.7065, 0.7819], ["O", 0.6723, 0.5303, 0.6603], ["O", 0.9696, 0.0044, 0.6163], ["Si", 0.679, 0.6824, 0.953], ["O", 0.4174, 0.2943, 0.8705], ["O", 0.5221, 0.3096, 0.8156], ["O", 0.9711, 0.982, 0.7683], ["O", 0.8598, 0.3515, 0.9173], ["O", 0.1572, 0.3321, 0.6198], ["O", 0.6672, 0.4664, 0.7703], ["Ga", 0.0309, 0.4178, 0.8895], ["Si", 0.1554, 0.0704, 0.8331], ["Ga", 0.9346, 0.2602, 0.7146], ["O", 0.0915, 0.3429, 0.6882], ["Ga", 0.1113, 0.6648, 0.6417], ["O", 0.1552, 0.8201, 0.6183], ["Si", 0.4356, 0.8425, 0.9431], ["Ga", 0.2894, 0.1172, 0.6525], ["O", 0.238, 0.2432, 0.7372], ["Si", 0.4815, 0.0011, 0.6528], ["Ga", 0.9522, 0.9816, 0.6831]]}, "structure_after_r2scan": {"lattice_angstrom": [[9.228, 5.328, 0.0], [-9.228, 5.328, 0.0], [0.0, 0.0, 47.041]], "sites_fractional": [["Si", 0.9987, 0.4984, 0.5837], ["Si", 0.1638, 0.828, 0.5837], ["Si", 0.9953, 0.9982, 0.5811], ["Si", 0.1614, 0.3288, 0.5849], ["Si", 0.3312, 0.6647, 0.5831], ["Si", 0.3296, 0.163, 0.5818], ["Si", 0.4966, 0.4964, 0.5819], ["Si", 0.6661, 0.8343, 0.5818], ["Si", 0.4963, 0.9984, 0.5832], ["Si", 0.6611, 0.3329, 0.5823], ["Si", 0.8326, 0.6655, 0.5834], ["Si", 0.8296, 0.1652, 0.5808], ["C", 0.1651, 0.664, 0.5693], ["C", 0.3296, 0.996, 0.5695], ["C", 0.1633, 0.1649, 0.5696], ["C", 0.3296, 0.4964, 0.5704], ["C", 0.4984, 0.8322, 0.5698], ["C", 0.496, 0.3312, 0.5683], ["C", 0.6651, 0.6656, 0.5701], ["C", 0.8302, 0.9987, 0.5674], ["C", 0.6628, 0.1666, 0.5697], ["C", 0.8311, 0.4987, 0.5701], ["C", 0.9981, 0.8316, 0.5699], ["C", 0.9982, 0.3321, 0.5698], ["Si", 0.1664, 0.6662, 0.5294], ["Si", 0.3324, 0.9987, 0.5294], ["Si", 0.166, 0.1667, 0.5293], ["Si", 0.332, 0.4988, 0.5296], ["Si", 0.4995, 0.8331, 0.5294], ["Si", 0.4993, 0.3329, 0.5287], ["Si", 0.6666, 0.6666, 0.5293], ["Si", 0.8327, 0.9996, 0.5282], ["Si", 0.6657, 0.1668, 0.5292], ["Si", 0.8331, 0.4998, 0.5295], ["Si", 0.9998, 0.8328, 0.5294], ["Si", 0.0003, 0.3335, 0.5295], ["C", 0.1667, 0.5, 0.5158], ["C", 0.3333, 0.8333, 0.5158], ["C", 0.1667, 1.0, 0.5158], ["C", 0.3333, 0.3333, 0.5158], ["C", 0.5, 0.6667, 0.5158], ["C", 0.5, 0.1667, 0.5158], ["C", 0.6667, 0.5, 0.5158], ["C", 0.8333, 0.8333, 0.5158], ["C", 0.6667, 1.0, 0.5158], ["C", 0.8333, 0.3333, 0.5158], ["C", 0.0, 0.6667, 0.5158], ["C", 0.0, 0.1667, 0.5158], ["Si", 0.1667, 0.5, 0.4755], ["Si", 0.3333, 0.8333, 0.4755], ["Si", 0.1667, 1.0, 0.4755], ["Si", 0.3333, 0.3333, 0.4755], ["Si", 0.5, 0.6667, 0.4755], ["Si", 0.5, 0.1667, 0.4755], ["Si", 0.6667, 0.5, 0.4755], ["Si", 0.8333, 0.8333, 0.4755], ["Si", 0.6667, 1.0, 0.4755], ["Si", 0.8333, 0.3333, 0.4755], ["Si", 0.0, 0.6667, 0.4755], ["Si", 0.0, 0.1667, 0.4755], ["C", 0.1667, 0.6667, 0.4621], ["C", 0.3333, 0.0, 0.4621], ["C", 0.1667, 0.1667, 0.4621], ["C", 0.3333, 0.5, 0.4621], ["C", 0.5, 0.8333, 0.4621], ["C", 0.5, 0.3333, 0.4621], ["C", 0.6667, 0.6667, 0.4621], ["C", 0.8333, 0.0, 0.4621], ["C", 0.6667, 0.1667, 0.4621], ["C", 0.8333, 0.5, 0.4621], ["C", 0.0, 0.8333, 0.4621], ["C", 0.0, 0.3333, 0.4621], ["Si", 0.1667, 0.6667, 0.422], ["Si", 0.3333, 0.0, 0.422], ["Si", 0.1667, 0.1667, 0.422], ["Si", 0.3333, 0.5, 0.422], ["Si", 0.5, 0.8333, 0.422], ["Si", 0.5, 0.3333, 0.422], ["Si", 0.6667, 0.6667, 0.422], ["Si", 0.8333, 0.0, 0.422], ["Si", 0.6667, 0.1667, 0.422], ["Si", 0.8333, 0.5, 0.422], ["Si", 0.0, 0.8333, 0.422], ["Si", 0.0, 0.3333, 0.422], ["C", 1.0, 0.5, 0.4087], ["C", 0.1667, 0.8333, 0.4087], ["C", 0.0, 0.0, 0.4087], ["C", 0.1667, 0.3333, 0.4087], ["C", 0.3333, 0.6667, 0.4087], ["C", 0.3333, 0.1667, 0.4087], ["C", 0.5, 0.5, 0.4087], ["C", 0.6667, 0.8333, 0.4087], ["C", 0.5, 1.0, 0.4087], ["C", 0.6667, 0.3333, 0.4087], ["C", 0.8333, 0.6667, 0.4087], ["C", 0.8333, 0.1667, 0.4087], ["Si", 1.0, 0.5, 0.3685], ["Si", 0.1667, 0.8333, 0.3685], ["Si", 0.0, 0.0, 0.3685], ["Si", 0.1667, 0.3333, 0.3685], ["Si", 0.3333, 0.6667, 0.3685], ["Si", 0.3333, 0.1667, 0.3685], ["Si", 0.5, 0.5, 0.3685], ["Si", 0.6667, 0.8333, 0.3685], ["Si", 0.5, 1.0, 0.3685], ["Si", 0.6667, 0.3333, 0.3685], ["Si", 0.8333, 0.6667, 0.3685], ["Si", 0.8333, 0.1667, 0.3685], ["C", 0.1667, 0.6667, 0.3551], ["C", 0.3333, 0.0, 0.3551], ["C", 0.1667, 0.1667, 0.3551], ["C", 0.3333, 0.5, 0.3551], ["C", 0.5, 0.8333, 0.3551], ["C", 0.5, 0.3333, 0.3551], ["C", 0.6667, 0.6667, 0.3551], ["C", 0.8333, 0.0, 0.3551], ["C", 0.6667, 0.1667, 0.3551], ["C", 0.8333, 0.5, 0.3551], ["C", 0.0, 0.8333, 0.3551], ["C", 0.0, 0.3333, 0.3551], ["H", 0.1667, 0.6667, 0.3323], ["H", 0.3333, 0.0, 0.3323], ["H", 0.1667, 0.1667, 0.3323], ["H", 0.3333, 0.5, 0.3323], ["H", 0.5, 0.8333, 0.3323], ["H", 0.5, 0.3333, 0.3323], ["H", 0.6667, 0.6667, 0.3323], ["H", 0.8333, 0.0, 0.3323], ["H", 0.6667, 0.1667, 0.3323], ["H", 0.8333, 0.5, 0.3323], ["H", 0.0, 0.8333, 0.3323], ["H", 0.0, 0.3333, 0.3323], ["Si", 0.0023, 0.5008, 0.9996], ["Si", 0.1669, 0.841, 0.9985], ["Si", 0.0019, 0.0031, 0.0016], ["Si", 0.1714, 0.3351, 0.9985], ["Si", 0.3414, 0.6718, 0.9987], ["Si", 0.3342, 0.1689, 0.001], ["Si", 0.5064, 0.5065, 0.0001], ["Si", 0.6709, 0.8339, 0.0023], ["Si", 0.497, 0.9966, 0.9993], ["Si", 0.6713, 0.3343, 0.999], ["Si", 0.8338, 0.668, 0.0008], ["Si", 0.8358, 0.1704, 0.9999], ["C", 0.1703, 0.6717, 0.0103], ["C", 0.3345, 0.0018, 0.0133], ["C", 0.169, 0.1701, 0.0142], ["C", 0.3366, 0.5031, 0.0122], ["C", 0.5034, 0.8356, 0.0137], ["C", 0.5038, 0.3361, 0.0117], ["C", 0.6696, 0.6677, 0.0155], ["C", 0.8359, 0.0045, 0.0132], ["C", 0.6652, 0.1652, 0.0125], ["C", 0.8359, 0.5016, 0.0132], ["C", 0.0005, 0.8342, 0.0136], ["C", 0.0046, 0.3358, 0.013], ["Si", 0.1672, 0.6678, 0.0525], ["Si", 0.3333, 0.9999, 0.0534], ["Si", 0.1669, 0.1676, 0.0538], ["Si", 0.3338, 0.5006, 0.0529], ["Si", 0.5004, 0.8336, 0.0536], ["Si", 0.501, 0.3338, 0.053], ["Si", 0.6669, 0.6664, 0.0544], ["Si", 0.8339, 0.0013, 0.0537], ["Si", 0.6659, 0.1659, 0.0531], ["Si", 0.8335, 0.5001, 0.0534], ["Si", 0.0002, 0.8331, 0.0536], ["Si", 0.0011, 0.3336, 0.0532], ["C", 0.1667, 0.5, 0.0668], ["C", 0.3333, 0.8333, 0.0668], ["C", 0.1667, 1.0, 0.0668], ["C", 0.3333, 0.3333, 0.0668], ["C", 0.5, 0.6667, 0.0668], ["C", 0.5, 0.1667, 0.0668], ["C", 0.6667, 0.5, 0.0668], ["C", 0.8333, 0.8333, 0.0668], ["C", 0.6667, 1.0, 0.0668], ["C", 0.8333, 0.3333, 0.0668], ["C", 0.0, 0.6667, 0.0668], ["C", 0.0, 0.1667, 0.0668], ["Si", 0.1667, 0.5, 0.107], ["Si", 0.3333, 0.8333, 0.107], ["Si", 0.1667, 1.0, 0.107], ["Si", 0.3333, 0.3333, 0.107], ["Si", 0.5, 0.6667, 0.107], ["Si", 0.5, 0.1667, 0.107], ["Si", 0.6667, 0.5, 0.107], ["Si", 0.8333, 0.8333, 0.107], ["Si", 0.6667, 1.0, 0.107], ["Si", 0.8333, 0.3333, 0.107], ["Si", 0.0, 0.6667, 0.107], ["Si", 0.0, 0.1667, 0.107], ["C", 0.1667, 0.6667, 0.1205], ["C", 0.3333, 0.0, 0.1205], ["C", 0.1667, 0.1667, 0.1205], ["C", 0.3333, 0.5, 0.1205], ["C", 0.5, 0.8333, 0.1205], ["C", 0.5, 0.3333, 0.1205], ["C", 0.6667, 0.6667, 0.1205], ["C", 0.8333, 0.0, 0.1205], ["C", 0.6667, 0.1667, 0.1205], ["C", 0.8333, 0.5, 0.1205], ["C", 0.0, 0.8333, 0.1205], ["C", 0.0, 0.3333, 0.1205], ["Si", 0.1667, 0.6667, 0.1606], ["Si", 0.3333, 0.0, 0.1606], ["Si", 0.1667, 0.1667, 0.1606], ["Si", 0.3333, 0.5, 0.1606], ["Si", 0.5, 0.8333, 0.1606], ["Si", 0.5, 0.3333, 0.1606], ["Si", 0.6667, 0.6667, 0.1606], ["Si", 0.8333, 0.0, 0.1606], ["Si", 0.6667, 0.1667, 0.1606], ["Si", 0.8333, 0.5, 0.1606], ["Si", 0.0, 0.8333, 0.1606], ["Si", 0.0, 0.3333, 0.1606], ["C", 1.0, 0.5, 0.1738], ["C", 0.1667, 0.8333, 0.1738], ["C", 0.0, 0.0, 0.1738], ["C", 0.1667, 0.3333, 0.1738], ["C", 0.3333, 0.6667, 0.1738], ["C", 0.3333, 0.1667, 0.1738], ["C", 0.5, 0.5, 0.1738], ["C", 0.6667, 0.8333, 0.1738], ["C", 0.5, 1.0, 0.1738], ["C", 0.6667, 0.3333, 0.1738], ["C", 0.8333, 0.6667, 0.1738], ["C", 0.8333, 0.1667, 0.1738], ["Si", 1.0, 0.5, 0.2141], ["Si", 0.1667, 0.8333, 0.2141], ["Si", 0.0, 0.0, 0.2141], ["Si", 0.1667, 0.3333, 0.2141], ["Si", 0.3333, 0.6667, 0.2141], ["Si", 0.3333, 0.1667, 0.2141], ["Si", 0.5, 0.5, 0.2141], ["Si", 0.6667, 0.8333, 0.2141], ["Si", 0.5, 1.0, 0.2141], ["Si", 0.6667, 0.3333, 0.2141], ["Si", 0.8333, 0.6667, 0.2141], ["Si", 0.8333, 0.1667, 0.2141], ["C", 0.1667, 0.6667, 0.2275], ["C", 0.3333, 0.0, 0.2275], ["C", 0.1667, 0.1667, 0.2275], ["C", 0.3333, 0.5, 0.2275], ["C", 0.5, 0.8333, 0.2275], ["C", 0.5, 0.3333, 0.2275], ["C", 0.6667, 0.6667, 0.2275], ["C", 0.8333, 0.0, 0.2275], ["C", 0.6667, 0.1667, 0.2275], ["C", 0.8333, 0.5, 0.2275], ["C", 0.0, 0.8333, 0.2275], ["C", 0.0, 0.3333, 0.2275], ["H", 0.1667, 0.6667, 0.2502], ["H", 0.3333, 0.0, 0.2502], ["H", 0.1667, 0.1667, 0.2502], ["H", 0.3333, 0.5, 0.2502], ["H", 0.5, 0.8333, 0.2502], ["H", 0.5, 0.3333, 0.2502], ["H", 0.6667, 0.6667, 0.2502], ["H", 0.8333, 0.0, 0.2502], ["H", 0.6667, 0.1667, 0.2502], ["H", 0.8333, 0.5, 0.2502], ["H", 0.0, 0.8333, 0.2502], ["H", 0.0, 0.3333, 0.2502], ["O", 0.8246, 0.1438, 0.6154], ["O", 0.9211, 0.0467, 0.7199], ["O", 0.4935, 0.7122, 0.8323], ["Si", 0.8296, 0.6624, 0.6526], ["O", 0.681, 0.7099, 0.9197], ["O", 0.1034, 0.2869, 0.902], ["Si", 0.5516, 0.3938, 0.6358], ["Ga", 0.7298, 0.3141, 0.887], ["O", 0.5932, 0.2983, 0.708], ["Si", 0.8285, 0.0046, 0.6284], ["Si", 0.3491, 0.3832, 0.745], ["O", 0.8165, 0.6691, 0.9658], ["Ga", 0.2423, 0.3089, 0.9305], ["Ga", 0.5361, 0.4158, 0.6932], ["O", 0.3665, 0.6915, 0.964], ["O", 0.1659, 0.8694, 0.7661], ["O", 0.6614, 0.4242, 0.8989], ["Ga", 0.744, 0.1909, 0.8345], ["Si", 0.5633, 0.017, 0.7517], ["Si", 0.2569, 0.3456, 0.8042], ["O", 0.3386, 0.1741, 0.6159], ["O", 0.171, 0.6203, 0.7708], ["O", 0.6413, 0.9982, 0.8303], ["Ga", 0.0923, 0.0406, 0.7353], ["O", 0.1349, 0.3756, 0.7904], ["Si", 0.2891, 0.7047, 0.8863], ["O", 0.3123, 0.7804, 0.9177], ["O", 0.2195, 0.6239, 0.6689], ["O", 0.6874, 0.8558, 0.6172], ["O", 0.17, 0.091, 0.9215], ["O", 0.4058, 0.8695, 0.7552], ["Si", 0.1263, 0.4565, 0.7619], ["O", 0.4168, 0.5475, 0.6771], ["Ga", 0.7865, 0.8999, 0.7515], ["O", 0.5529, 0.5461, 0.8661], ["O", 0.8343, 0.6654, 0.6185], ["O", 0.3493, 0.5922, 0.8803], ["O", 0.6905, 0.9868, 0.7627], ["O", 0.1794, 0.3365, 0.964], ["O", 0.3781, 0.3975, 0.779], ["O", 0.3076, 0.0473, 0.8393], ["O", 0.496, 0.0005, 0.6175], ["O", 0.3297, 0.9625, 0.663], ["O", 0.6965, 0.3338, 0.9641], ["O", 0.2568, 0.4738, 0.7379], ["Si", 0.6364, 0.2957, 0.7885], ["Si", 0.2327, 0.7713, 0.7527], ["Ga", 0.0316, 0.0856, 0.8949], ["O", 0.4879, 0.4663, 0.7258], ["O", 0.858, 0.9916, 0.9108], ["O", 0.9707, 0.6594, 0.6668], ["Si", 0.0234, 0.8418, 0.7841], ["O", 0.0683, 0.0474, 0.8604], ["Ga", 0.4096, 0.6787, 0.6525], ["O", 0.1642, 0.8742, 0.9634], ["O", 0.0012, 0.5007, 0.6181], ["O", 0.3154, 0.4338, 0.8334], ["O", 0.0504, 0.9, 0.7087], ["O", 0.1147, 0.5917, 0.8838], ["O", 0.5624, 0.1475, 0.7696], ["O", 0.5029, 0.4898, 0.6171], ["Ga", 0.0106, 0.7066, 0.7062], ["Si", 0.5128, 0.4161, 0.8888], ["O", 0.3267, 0.6653, 0.6177], ["O", 0.7067, 0.707, 0.7528], ["Si", 0.8422, 0.3359, 0.952], ["O", 0.0179, 0.0081, 0.9669], ["O", 0.5945, 0.1848, 0.8598], ["O", 0.5337, 0.5325, 0.9656], ["O", 0.82, 0.7917, 0.6675], ["Ga", 0.2479, 0.5081, 0.6948], ["O", 0.521, 0.8648, 0.6625], ["Si", 0.545, 0.8612, 0.8502], ["O", 0.7762, 0.3073, 0.8049], ["Si", 0.4589, 0.195, 0.8447], ["O", 0.5894, 0.0568, 0.7184], ["O", 0.3131, 0.1564, 0.9661], ["O", 0.8467, 0.595, 0.7263], ["Si", 0.6526, 0.1968, 0.6969], ["O", 0.8252, 0.2782, 0.6958], ["O", 0.4161, 0.4085, 0.9153], ["Ga", 0.0829, 0.2339, 0.6526], ["O", 0.681, 0.8179, 0.9682], ["O", 0.4709, 0.9699, 0.9645], ["O", 0.5812, 0.8893, 0.9254], ["O", 0.1873, 0.1759, 0.8114], ["O", 0.6432, 0.34, 0.6173], ["Si", 0.7745, 0.5992, 0.7563], ["O", 0.9812, 0.3514, 0.7456], ["Si", 0.1634, 0.0213, 0.9528], ["Si", 0.4284, 0.5702, 0.8523], ["O", 0.8704, 0.3018, 0.8647], ["O", 0.1737, 0.7183, 0.7208], ["O", 0.8378, 0.1914, 0.965], ["O", 0.1362, 0.1019, 0.6666], ["O", 0.3921, 0.8392, 0.8645], ["O", 0.0559, 0.8922, 0.8164], ["O", 0.4373, 0.2986, 0.6612], ["O", 0.8839, 0.0675, 0.6606], ["Si", 0.6953, 0.8625, 0.9075], ["O", 0.6481, 0.8548, 0.8749], ["O", 0.6047, 0.1422, 0.6645], ["O", 0.9828, 0.4801, 0.9648], ["O", 0.8992, 0.6771, 0.7813], ["O", 0.6732, 0.5123, 0.6603], ["O", 0.9712, 0.9999, 0.6159], ["Si", 0.6772, 0.677, 0.9532], ["O", 0.4167, 0.2737, 0.8689], ["O", 0.5211, 0.2753, 0.8144], ["O", 0.9766, 0.9512, 0.7673], ["O", 0.8584, 0.3398, 0.9175], ["O", 0.157, 0.3247, 0.6198], ["O", 0.6723, 0.4376, 0.7698], ["Ga", 0.0267, 0.3986, 0.8903], ["Si", 0.1547, 0.0434, 0.8331], ["Ga", 0.9439, 0.2383, 0.7141], ["O", 0.101, 0.3219, 0.6881], ["Ga", 0.1194, 0.6557, 0.6401], ["O", 0.1561, 0.8153, 0.6182], ["Si", 0.433, 0.8335, 0.9429], ["Ga", 0.2923, 0.1, 0.6515], ["O", 0.2442, 0.2157, 0.7366], ["Si", 0.4859, 0.9871, 0.652], ["Ga", 0.9555, 0.9623, 0.6825]]}, "definitions": "The barrier for holes is the channel's valence edge less the insulator's, and that for electrons is the insulator's conduction edge less the channel's. By our own rule, the glass's valence edge passes over one filled level for every 20 anions, which in oxides usually puts it 0.2 to 0.7 eV under the highest, and with nitrogen can put it further. Its conduction edge passes over up to as many empty levels that are spread over fewer than ten atoms.", "run_times": ["r²SCAN and HSE06 on the channel's crystal (8 atoms): 8 s on 16 vCPUs (Intel Xeon).", "melt, quench and vibrations of the glass with PET-MAD, 6 runs (112 atoms): 2,393 to 4,398 s each on 4 vCPUs (AMD EPYC).", "r²SCAN relaxation of the glass in the DFT code, 6 runs (112 atoms): 117 to 2,294 s each on 16 vCPUs (AMD EPYC, Intel Xeon).", "levels of the glass in the DFT code, once with HSE06 and twice with dielectric-dependent PBE0, 6 runs (112 atoms): 257 to 358 s each on 16 vCPUs (AMD EPYC).", "melt and quench of the insulator on the channel with PET-MAD, 10 runs (292 atoms): 528 to 5,545 s each on 16 vCPUs (AMD EPYC, Intel Xeon).", "r²SCAN relaxation of the stack in the DFT code, 10 runs (388 atoms): 215 to 471 s each on 16 vCPUs (Intel Xeon)."]}